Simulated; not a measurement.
{"formula": "CuSeO3", "space_group": "Pnma", "property": "pair of antisites", "of": {"defect": "O and Se on each other's sites", "charge": 0}, "method": {"name": "r²SCAN supercell, relaxed in a fixed cell", "program": "dft", "known_error": "It wasn't checked against measurement; in our tests larger cells changed it by up to 0.52 eV, and may change it by more where the two atoms aren't neighbours or leave their sites."}, "notes": ["Two nearby atoms of unlike elements, from among O and Se, were exchanged in a ferromagnetic supercell of 80 atoms that repeats every 10.7 Å, and all atoms were relaxed in the fixed cell.", "Only the neutral defect was calculated, though in a crystal with a gap a charged one may cost less.", "An element's sites are numbered in the order in which the structure lists them.", "The remaining notes are on the crystal's structure and ground state.", "A real form can lie above another if it is made at high pressure or temperature. DFT can also misrank two forms, as r²SCAN puts rutile above anatase, and hcp Co above bcc.", "r²SCAN binds monovalent Cu in oxides too weakly against divalent Cu and the metal, by about 0.1 eV for each Cu atom in our test against measurement. So it makes Cu₂O unstable against CuO and Cu, though the real one is stable.", "r²SCAN can choose the wrong magnetic order, or give one to a crystal that really has none."], "caution": "The crystal's structure or ground state is in some doubt; see the notes after the results.", "structure": {"cell": {"a": 6.073, "b": 7.24, "c": 5.356}, "sites": [["Cu", "4a", 0, 0, 0], ["Se", "4c", 0.0453, 0.25, 0.4937], ["O", "4c", 0.068, 0.25, 0.1664], ["O", "8d", 0.2056, 0.0685, 0.5846]], "relaxed_in": "r²SCAN", "starting_structure": "a calculated one from the Materials Project"}, "values": {"energy_to_exchange_two_nearby_atoms_eV": 5.92}, "ground_state": {"method": "r²SCAN", "program": "dft", "energy_above_hull_meV_per_atom": 16, "magnetic_order": "ferromagnetic"}, "notes_on_the_results": {"notes": ["The cheapest pair is O2–Se (1.71 Å), whose exchange takes 5.92 eV.", "The mean distance to the atoms that were nearest to each site goes from 1.81 to 2.03 Å with Se on O2's site (1 Cu and 1 O, which end at 1.77 to 2.29 Å) and from 1.72 to 1.88 Å with O on Se's site (2 O and 1 Se, which end at 1.41 to 2.44 Å). Those atoms are each site's nearest before the swap, and needn't be so afterwards. The distances that shorten by 0.4 Å or more, to under 3.6 Å, are 1 Cu–O from 3.30 to 2.71 Å, 1 O–Se from 3.61 to 2.95 Å, 1 O–Se from 4.00 to 3.55 Å, 1 O–O from 3.29 to 2.84 Å, 1 O–O from 3.52 to 2.87 Å and 2 O–O from 3.48 to 3.00 Å. In all, 2 O move by 0.7 Å.", "It changes the crystal's net moment by −2.00 μB. The crystal's gap in r²SCAN is 1.08 eV, and the swap leaves 3.0 electrons in it, about 0.3 eV above the valence band. Its empty levels lie down to about 0.2 eV under the conduction band, and further filled levels lie up to about 0.2 eV above the valence band.", "A learned potential (PET-OMat) gave DFT its first guesses, and found no other low minimum by pushing the atoms around this pair, leaving aside any in which it goes back. Also relaxed: O1–Se (1.76 Å), 0.37 eV higher. The relaxation kept any symmetry that the pair has, which may be all that stops its atoms from going back.", "The remaining notes are on the crystal's structure and ground state.", "The crystal lies 16 meV per atom above another structure of this formula, one from the Materials Project in space group Pbca.", "Without a U, the gap in r²SCAN of a compound with moments on an open d shell can be several times too narrow."]}, "run_times": {"this_property": ["The learned potential PET-OMat, relaxations of a supercell with an antisite pair (80 atoms, 2 defect positions): 88 s on 16 vCPUs (Intel Xeon).", "r²SCAN relaxation in a fixed cell, 3 runs (80 atoms, 8 k-points, spin-polarised): from 1.8 min (5 steps) to 7.1 min (11 steps) on 16 vCPUs (Intel Xeon), summing to 12 min.", "r²SCAN single point, 2 runs (spin-polarised): 12 s (20 atoms, 108 k-points) and 2.8 min (80 atoms, 3×3×3 k-mesh) on 16 vCPUs (Intel Xeon).", "r²SCAN single point (20 atoms, 32 k-points, spin-polarised): 23 s on 4 vCPUs (Intel Xeon).", "Together these used 4.3 vCPU-hours.", "Its runs, timed or not, include those on the perfect crystal."]}}